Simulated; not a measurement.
{"formula": "Sr2TiO4", "space_group": "I4/mmm", "property": "the optical frequencies, with the atoms that move in each", "method": {"name": "lattice dynamics at Γ, starting from the crystal as relaxed in revPBE", "program": "our DFT code", "run_in": "revPBE", "as_run": ["Our DFT code calculated the vibrations at Γ by perturbation theory in revPBE, for the relaxed crystal."], "in_general": "The harmonic frequencies at the zone centre of the primitive cell are calculated in the ground state's own method and magnetic order, for a metal or an insulator. They leave out the longitudinal shift, anharmonicity and the rest of the zone, so they can't show that a crystal is stable. Against 15 or more crystals' measurements, r²SCAN's and HSE06's highest frequency was typically 2 or 3% off, more if soft. Our DFT code gives the force constants, or VASP the forces on displaced atoms, from which our own scripts take them. The scripts impose the crystal's symmetry and the acoustic sum rule, and find the modes."}, "notes": ["Our DFT code calculated the vibrations at Γ by perturbation theory in revPBE, for the relaxed crystal."], "values": {"lowest_optical_vibration_at_Γ_in_cm⁻¹": 36, "highest_vibration_at_Γ_without_the_longitudinal_shift_in_cm⁻¹": 525}, "structure": {"cell": {"a": 3.95, "c": 12.741}, "sites": [["Sr", "4e", 0, 0, 0.3549], ["Ti", "2a", 0, 0, 0], ["O", "4c", 0, 0.5, 0], ["O", "4e", 0, 0, 0.1578]], "relaxed_in": "revPBE", "starting_structure": "a measured one from the Crystallography Open Database"}, "notes_on_the_results": {"notes": ["Optical vibrations at Γ in cm⁻¹, each with the element that has the largest share of its kinetic energy: 36 (×2, 71% O), 101 (×2, 99% Sr), 149 (×2, 59% Ti), 187 (99% Sr), 189 (41% O), 218 (×2, 97% O), 263 (×2, 99% O), 295 (100% O), 307 (51% Ti), 464 (88% O), 499 (×2, 100% O), 525 (99% O). In a polar crystal these are the transverse frequencies.", "Each element's frequency in cm⁻¹, if one of its atoms moved in every primitive cell, all in step, with the other atoms held, as a root mean square over sites and directions: Sr 122, Ti 192 and O 334. That leaves out the forces between an atom and its own copies, the nearest 3.9 Å away, so an atom that moved alone could be far faster. The root mean square of all the frequencies at Γ, with the three acoustic ones as zero, is 271 cm⁻¹."]}, "run_times": {"this_calculation": ["Our DFT code, revPBE DFPT Γ-point phonons with their ground state (7 atoms, 147 k-points): 95 s on 4 vCPUs (Intel Xeon)."]}}